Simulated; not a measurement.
{"formula": "NaSnN", "space_group": "P6_3mc", "property": "Pockels effect", "method": {"name": "r²SCAN perturbation theory for χ⁽²⁾, the Raman tensors and the Born charges, and r²SCAN+rVV10 finite displacements for the vibrations at Γ, in a clamped cell at 0 K and at low optical frequency", "program": "The DFT code for χ⁽²⁾, the Raman tensors and the refractive indices for the vibrations, the Born charges and the clamped permittivity for the crystal's structure, with our own scripts for combining those by Veithen, Gonze and Ghosez's formula", "known_error": "In our tests on ten bulk crystals with gaps over 1.5 eV in r²SCAN, a main entry was typically 16% from the measured one and 0.6 to 1.3 times it, but three or four times off against films of AlN and GaN, and other entries were rougher."}, "notes": ["r is in Voigt's notation, with x along a and z along c. Symmetry gives the entries that aren't listed, and all change sign in the inverted crystal.", "Each largest value is over all polarisations of the light and directions of the field. The field's sense, which isn't given, is the one that makes r positive, and its parts' signs follow that.", "A field E changes the refractive index n by −n³rE/2.", "The values leave out spin–orbit coupling.", "The remaining notes are on the crystal's structure and ground state.", "One of its competing phases is an azide, and r²SCAN makes azides too stable beside N₂. So an azide can seem stable though the real one would release energy by giving off N₂.", "The gap in r²SCAN+rVV10 is typically 20 to 30% too narrow, by our tests."], "structure": {"cell": {"a": 3.32, "c": 10.806}, "sites": [["Na", "2b", "1/3", "2/3", 0], ["Sn", "2a", 0, 0, 0.2443], ["N", "2b", "1/3", "2/3", 0.6456]], "relaxed_in": "r²SCAN+rVV10", "starting_structure": "a measured one from the Crystallography Open Database"}, "values": {"largest_r_pm_per_V": 0.78, "largest_n3r_pm_per_V": 13.7, "largest_n3r_over_the_permittivity_along_the_field_pm_per_V": 0.98, "of_the_largest_r": {"light_polarised": "at θ = 45° from z, at any φ", "field": "at θ = 90° from z and at the light's φ", "electrons_part_pm_per_V": 0.95, "ions_part_pm_per_V": -0.17, "clamped_permittivity_along_the_field": 13.9, "vibrations_that_give_most": [{"frequency_cm-1": 415, "part_pm_per_V": -0.27, "kinetic_energy": "91% on N"}, {"frequency_cm-1": 137, "part_pm_per_V": 0.1, "kinetic_energy": "84% on Na and 16% on Sn"}]}, "of_the_largest_n3r": {"light_polarised": "at θ = 54° from z, at any φ", "field": "at θ = 90° from z and at the light's φ", "refractive_index": 2.649, "r_pm_per_V": 0.74, "electrons_part_pm_per_V": 0.9, "ions_part_pm_per_V": -0.16, "vibrations_that_give_most": [{"frequency_cm-1": 415, "part_pm_per_V": -0.25, "kinetic_energy": "91% on N"}, {"frequency_cm-1": 137, "part_pm_per_V": 0.09, "kinetic_energy": "84% on Na and 16% on Sn"}]}, "r_pm_per_V": {"r51": 0.78, "r33": 0.01, "r13": 0.0}, "electrons_parts_pm_per_V": {"r51": 0.95, "r33": -1.09, "r13": 0.6}, "ions_parts_pm_per_V": {"r51": -0.17, "r33": 1.1, "r13": -0.6}, "refractive_indices_for_light_polarised": {"across c": 2.894, "along c": 2.309}}, "ground_state": {"method": "r²SCAN+rVV10", "program": "dft", "energy_above_hull_meV_per_atom": 0, "magnetic_order": "none"}, "notes_on_the_results": {"notes": ["The electrons' response keeps r²SCAN's own gap, which is about 1.6 eV on its k-mesh, though a mesh can miss the band edges. The cell is clamped, as above its acoustic resonances, so the part that a piezoelectric strain adds is left out.", "The ratio of n³r to the clamped permittivity along the field is largest for about the same light and field as n³r. That permittivity is 13.9.", "The structure was relaxed with older ones. The vibrations and the Born charges have the older ones too."]}, "run_times": {"this_property": ["r²SCAN+rVV10 finite-difference Γ-point phonons with their ground state (6 atoms, 192 k-points): 18 s on 16 vCPUs (AMD EPYC).", "r²SCAN DFPT permittivity and Born charges with their ground state (6 atoms, 192 k-points, further k-points of its own for the field's response): 26 s on 4 vCPUs (AMD EPYC).", "r²SCAN DFPT Raman tensors and χ⁽²⁾ with their ground state (6 atoms, 147 k-points, further k-points of its own for the field's response): 1.7 min on 16 vCPUs (Intel Xeon).", "Together these used 34 vCPU-minutes."]}}